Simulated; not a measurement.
{"formula": "Co3Zn2", "space_group": "R-3m", "property": "plasma frequency and Fermi velocity", "method": {"name": "r²SCAN", "program": "The DFT code and BoltzTraP2 26.3.1", "known_error": "In our tests on 28 metals, its plasma frequencies missed the measured ones by 13% in the median and were mostly too high, most of all in the magnets Fe and FeSn, at 1.7 and 2.6 times the measured."}, "notes": ["BoltzTraP2 interpolated the bands from 1064 irreducible k-points. The sums over the Fermi surface are at 300 K, without spin–orbit coupling. The plasma frequency is Drude's, unscreened. All electrons are taken to have one mean free path λ, which isn't calculated. Correlations that make electrons heavier are left out.", "These are the figures of the magnetic order that is given, and can change much with that order.", "The remaining notes are on the crystal's structure and ground state.", "r²SCAN puts the magnetic metals Cr, Fe and Co too low in energy beside many of their compounds, so one that has been made can seem unstable, most of all where that element is among its competing phases.", "r²SCAN can give a metal moments that are too large, or that the real one lacks, and can choose the wrong order."], "caution": "The crystal's structure or ground state is in some doubt; see the notes after the results.", "structure": {"cell": {"a": 2.548, "c": 31.326}, "sites": [["Co", "3a", 0, 0, 0], ["Co", "6c", 0, 0, 0.1975], ["Zn", "6c", 0, 0, 0.4015]], "relaxed_in": "r²SCAN", "starting_structure": "a calculated one from the Alexandria database"}, "values": {"plasma_frequency_eV": 4.27, "rms_fermi_velocity_1e5_m_per_s": 3.86, "resistivity_times_mean_free_path_1e-16_ohm_m2": 11.4, "lowest_plasma_frequency_eV": 4.27, "highest_plasma_frequency_eV": 4.28, "resistivity_times_mean_free_path_along_best_axis_1e-16_ohm_m2": 11.0, "resistivity_times_mean_free_path_along_worst_axis_1e-16_ohm_m2": 12.4, "spin_polarisation_of_current_percent": 26}, "ground_state": {"method": "r²SCAN", "program": "dft", "energy_above_hull_meV_per_atom": 86, "magnetic_order": "ferrimagnetic", "kind_of_order_is_decided_in_this_method": false}, "notes_on_the_results": {"notes": ["The plasma frequency is 4.28 eV in the ab plane and 4.27 along c, with a root mean square of 4.27.", "The resistivity times λ is 11.0 × 10⁻¹⁶ Ω m² in the ab plane and 12.4 along c, with a harmonic mean of 11.4.", "The mean plasma frequency is 3.39 eV for the majority spin and 2.60 eV for the minority spin, which add in squares. In these sums the two spins have 0.34 and 0.21 states per eV and atom, with root-mean-square velocities of 3.88 and 3.82 × 10⁵ m/s. With one relaxation time, the current's spin polarisation is 26%, in favour of the majority spin.", "The remaining notes are on the crystal's structure and ground state.", "The magnetic order is undecided, since the lowest states are too close to rank with confidence."]}, "run_times": {"this_property": ["r²SCAN single point with band energies (5 atoms, 1,600 k-points, bands at 160 k-points, spin-polarised): 32 s on 4 vCPUs (Intel Xeon).", "r²SCAN single point with band energies, 5 runs (5 atoms, 1,600 k-points, spin-polarised): from 9 s (bands at 420 k-points) to 11 s (bands at 532 k-points) on 16 vCPUs (AMD EPYC), summing to 48 s.", "BoltzTraP2, band interpolation and Boltzmann transport, 3 runs (5 atoms, 10 bands): from 12 s (160 irreducible k-points) to 27 s (1,064 irreducible k-points) on 4 vCPUs (AMD EPYC), summing to 53 s.", "Together these used 18 vCPU-minutes."]}}